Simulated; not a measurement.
{"formula": "Fe15Ni", "space_group": "Pm-3m", "property": "relaxed structure and formation energy", "method": {"name": "r²SCAN", "program": "dft", "known_error": "On magnetic metals in our tests, it missed measured formation enthalpies by 0.08 eV per atom and volumes by 2% on average. Its competing phases and elements may have used one too. Put on one zero, their energies agreed within 0.13 meV per atom in nine of ten, but about one magnetic run in fifty ended in another state."}, "notes": ["A learned potential took the relaxation's first steps, and DFT finished it. No distortion of lower symmetry was looked for, except any that an order of spins or orbitals brings, so the crystal may be unstable against one.", "The hull is built from a list of measured and predicted phases of these elements, in the same method. Most of those were relaxed by a learned potential and then loosely by DFT, which in a few left the potential's cell as it was.", "In our tests the cohesive energies of 22 transition metals missed by 0.4 eV per atom on average, and a compound carries its elements' errors in proportion.", "The states at the Fermi level are averaged over about 0.1 eV.", "A label such as Fe1 counts that element's sites, in the structure's order.", "The formation energy is relative to ferromagnetic bcc Fe and ferromagnetic fcc Ni.", "Our list of phases has no other structure of this formula, so none was compared.", "r²SCAN puts the magnetic metals Cr, Fe and Co too low in energy beside many of their compounds, so one that has been made can seem unstable, most of all where that element is among its competing phases. In our tests, the formation energies of CoSb, Co₂P, Zr₂Co, HfCo₂, FeGe, FeSi and Cr₃Si lay about 0.1 to 0.2 eV per atom above measured ones, but those of Pt's alloys with Cr or Fe (CrPt₃, FePt, FePt₃ and Fe₃Pt) lay about as far below.", "r²SCAN can give a metal moments that are too large, or that the real one lacks, and can choose the wrong order."], "structure": {"cell": {"a": 5.709}, "sites": [["Fe", "1a", 0, 0, 0], ["Fe", "3c", 0, 0.5, 0.5], ["Fe", "3d", 0.5, 0, 0], ["Fe", "8g", 0.2505, 0.2505, 0.2505], ["Ni", "1b", 0.5, 0.5, 0.5]], "relaxed_in": "r²SCAN", "before_relaxation": {"source": "a guess, made by putting other elements into another crystal's structure, and relaxing or resizing it with learned potentials", "space_group": "Pm-3m", "cell": {"a": 5.716}, "sites": [["Fe", "1a", 0, 0, 0], ["Fe", "3c", 0, 0.5, 0.5], ["Fe", "3d", 0.5, 0, 0], ["Fe", "8g", 0.2513, 0.2513, 0.2513], ["Ni", "1b", 0.5, 0.5, 0.5]]}}, "values": {"formation_energy_eV_per_atom": -0.028, "energy_above_hull_meV_per_atom": 0, "cohesive_energy_eV_per_atom": 4.69, "band_gap_eV": 0.0, "states_at_fermi_level_per_eV_per_atom": 0.6, "unenhanced_sommerfeld_coefficient_mJ_per_K2_per_mol_of_atoms": 1.41, "density_g_per_cm3": 8.0, "volume_Å3_per_atom": 11.63, "magnetic_order": "ferromagnetic", "kind_of_order_is_decided_in_this_method": true, "net_moment_μB_per_formula_unit": 40.43, "dimensions_of_bonding": 3, "is_polar": false, "nearest_neighbours_Å": {"Fe–Fe": 2.47, "Fe–Ni": 2.47}, "neighbours": {"Fe1": "14 Fe (8 at 2.48 and 6 at 2.85 Å)", "Fe2": "12 Fe (8 at 2.47 and 4 at 2.85 Å) and 2 Ni at 2.85 Å", "Fe3": "14 Fe (8 at 2.47 and 6 at 2.85 Å)", "Fe4": "1 Ni at 2.47 Å and 13 Fe (7 at 2.47 to 2.48 and 6 at 2.85 to 2.86 Å)", "Ni": "14 Fe (8 at 2.47 and 6 at 2.85 Å)"}, "lowest_mixture_of_other_formulas": [{"formula": "Fe8Ni", "space_group": "I4/mmm", "share_of_atoms": 0.562, "formation_energy_eV_per_atom": -0.044, "structure_is_from": "Alexandria"}, {"formula": "Fe", "share_of_atoms": 0.438}], "energy_above_that_mixture_meV_per_atom": -3}, "notes_on_the_results": {"notes": ["The relaxed crystal is itself among the listed phases, one built by analogy with a form of Fe₁₅Co."]}, "run_times": {"relaxation_and_ground_state": ["The learned potential PET-OMat, first guess at the structure, which DFT may not use (16 atoms): 6 s on 4 vCPUs (Intel Xeon).", "r²SCAN single point, 8 runs (16 atoms): from 8 s (256 k-points, light settings) to 33 s (256 k-points, spin-polarised, light settings) on 4 vCPUs (AMD EPYC), summing to 2.5 min.", "r²SCAN single point, 3 runs (spin-polarised): from 20 s (16 atoms, 1,372 k-points) to 2.9 min (32 atoms, 480 k-points) on 16 vCPUs (AMD EPYC), summing to 3.9 min.", "r²SCAN relaxation, 2 runs (spin-polarised): 15 s (16 atoms, 256 k-points, 4 steps) and 79 s (32 atoms, 175 k-points, 7 steps) on 16 vCPUs (AMD EPYC).", "r²SCAN single point, with its SCF unconverged, 3 runs (16 atoms, 256 k-points, spin-polarised, light settings): 2.4 to 3.4 min each on 4 vCPUs (AMD EPYC), summing to 9.1 min.", "r²SCAN single point, 5 runs (16 atoms, 256 k-points, spin-polarised, light settings): 49 s to 2.5 min each on 16 vCPUs (AMD EPYC), summing to 9.3 min.", "r²SCAN single point, 6 runs (16 atoms, 256 k-points, spin-polarised, light settings): 44 to 76 s each on 4 vCPUs (AMD EPYC), summing to 6.3 min.", "r²SCAN single point with band energies (16 atoms, 1,372 k-points, bands at 55 k-points, spin-polarised): 24 s on 16 vCPUs (AMD EPYC).", "Together these used 5.3 vCPU-hours."]}}